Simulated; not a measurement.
{"formula": "Pt4Sn5", "space_group": "P6_3/mmc", "property": "orbital make-up of the electronic states", "method": {"name": "r²SCAN, with Löwdin's projections of the states", "program": "our DFT code", "known_error": "In our tests on 61 crystals, our DFT code and VASP agreed within 0.05 eV on a centre and 1 point on a share nine times in ten, but another choice of orbitals often changes a share by 10 to 60% of itself, and typically moves a centre by 0.1 eV, or by 0.3 for an early metal's d and 0.7 for a metal's p."}, "notes": ["Our DFT code projects the states on free atoms' orbitals, made orthogonal by Löwdin's method, and our own script averages over energy, so counts and shares are approximate.", "A shell's centre is the mean energy of the middle 80% of its filled states, over all its element's atoms, and its marks are the means around their 10% and 90% points. Its count includes its share of the bonds, so a formally empty shell has one too.", "Energies are from the Fermi level, and states are counted down to −12 eV, or −17 for Sn 5s and Sn 5p. A shell may have gaps between its marks, so its centre is a mean and needn't be a level. Weight in a distant band can pull a mark far out, and the centre too.", "Densities of states are of both spins, and are converged to about 5%, except beside narrow peaks and in dips. Those at the Fermi level are averaged over about 0.1 eV, so beside a steep edge they take in its tail.", "The rest of the states lies in shells that aren't named, such as most elements' outer s, or in no orbital, as between the atoms. Most metals' empty p shells aren't projected on, so their neighbours' counts and shares take in part of that weight.", "These states are calculated without spin–orbit coupling, which would split Pt 5d and Sn 5p."], "values": {"filled_shells": {"Pt 5d": {"electrons_per_atom": 9.0, "centre_eV": -3.83, "lower_mark_eV": -5.8, "upper_mark_eV": -2.0}, "Sn 5s": {"electrons_per_atom": 1.5, "centre_eV": -7.64, "lower_mark_eV": -10.3, "upper_mark_eV": -2.0}, "Sn 5p": {"electrons_per_atom": 2.5, "centre_eV": -3.91, "lower_mark_eV": -7.9, "upper_mark_eV": -0.8}}, "states_at_the_fermi_level_per_eV_per_atom": 0.31, "mean_states_per_eV_per_atom_in_ranges_from_the_fermi_level": {"−1.5 to 0 eV": 0.39, "−0.3 to 0 eV": 0.31, "0 to 0.3 eV": 0.31, "0 to 1.5 eV": 0.35}, "shares_at_the_fermi_level_percent": {"Sn 5p": 51, "Pt 5d": 29, "Sn 5s": 12, "the rest": 8}, "states_at_the_fermi_level_per_eV_per_atom_of_its_element": {"Pt 5d": 0.2, "Sn 5s": 0.067, "Sn 5p": 0.28}}, "structure": {"cell": {"a": 4.259, "c": 24.129}, "sites": [["Pt", "4f", "1/3", "2/3", 0.5798], ["Pt", "4f", "1/3", "2/3", 0.694], ["Sn", "2c", "1/3", "2/3", 0.25], ["Sn", "4e", 0, 0, 0.1409], ["Sn", "4f", "1/3", "2/3", 0.0387]], "relaxed_in": "r²SCAN", "starting_structure": "a calculated one from the Open Quantum Materials Database"}, "ground_state": {"method": "r²SCAN", "program": "our DFT code", "energy_above_hull_meV_per_atom": 16, "magnetic_order": "none"}, "notes_on_the_results": {"notes": ["Within 1.5 eV of the Fermi level the density of states, per eV and atom and averaged over about 0.1 eV, is highest (0.52) at the lower end of that range. Within 1.5 eV of the Fermi level it is lowest (0.30) at +0.35 eV."]}, "run_times": {"this_property": ["Our DFT code, r²SCAN single point with density of states (18 atoms, 300 k-points, 972-point k-mesh for the density of states): 29 s on 16 vCPUs (AMD EPYC)."]}}